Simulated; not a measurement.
{"material": "amorphous SiO₂/largely crystalline HfO₂ with an oxide layer of 50% Ba and 50% Te", "family": "dipole layers between amorphous silica and largely crystalline hafnia", "design": {"dopant": "Te", "codopant": "Ba", "share": 50}, "added_cations_1e14_per_cm2": {"Ba": 3.63, "Te": 3.63}, "method": "Learned potentials made this structure. NEP89 quenched the two films, and PET-MAD relaxed them, and then, with every mass set to 25 u, melted the middle of the stack at 5000 K, held it at 3200 K for 4.5 ps, cooled it to 1400 K in 9 ps and then to 100 K, and relaxed it. r²SCAN at 500 eV (PAW, Γ point, dipole correction) then relaxed it for up to 12 steps, towards 0.12 eV/Å. Atoms tagged 0 stayed where the potentials put them, and those tagged 2 moved as one body. The undoped stacks' and crystalline oxides' values were calculated beforehand in the DFT code, with the same PAW files. A threshold shift is the vacuum step of a blank, which is the same stack with a layer of HfO₂, less this stack's.", "check_against_measurements": "This method missed its check: for six elements, differences between mean shifts were 0.32 V off, where 0.25 was allowed and predicting no change gives 0.44. That supports a large change's direction, and not its size. The other quantities are unchecked. No measured shift was compared for Ba. No measured shift was compared for Te.", "limits": "There is no silicon channel, gate metal or fixed charge, and the layer was put at the interface by hand. The potentials have no explicit long-range electrostatics. PET-MAD's energies favour large dipoles more than r²SCAN's do, so it probably exaggerates differences between layers. The slab's free faces can set its gap. The melt's height is fixed by an assumed volume for each oxide, which the added thickness mostly repeats.", "note": "This is one small glass. Its step scatters from glass to glass by 0.6 to 1.2 V, depending on the layer, so only the mean of many is a prediction. A state's shares are as the DFT code divides it among the atoms, and another division would give other shares.", "zero_of_the_shifts": "The blank only adds HfO₂ to HfO₂, which should shift nothing, yet its vacuum step lies 0.26 ± 0.05 V from that of the stack with no layer, for an unknown cause. So the zero of these shifts is unsure by about that much, and those from the blank were mostly more negative than the measured ones.", "threshold_shift_of_all_cells_V": {"mean": -1.042, "standard_error": 0.08, "cells": 127, "mean_from_the_stack_with_no_layer": -0.766}, "r2SCAN": {"vacuum_step_hafnia_less_silica_eV": 0.324, "slab_gap_eV": 3.297, "highest_filled_state_shares": {"Si": 0.0, "O": 0.95, "Hf": 0.05, "Ba": 0.0, "Te": 0.0}, "lowest_empty_state_shares": {"Si": 0.03, "O": 0.47, "Hf": 0.02, "Ba": 0.0, "Te": 0.48}, "threshold_shift_V": -0.721, "largest_force_left_eV_per_angstrom": 0.095, "dopants": {"Ba": {"effective_coordination_number": 6.31, "oxygen_bond_angstrom": 2.715, "share_of_its_oxygens_on_Si": 0.48, "share_of_its_oxygens_on_Hf": 0.52}, "Te": {"effective_coordination_number": 3.01, "oxygen_bond_angstrom": 1.913, "share_of_its_oxygens_on_Si": 0.38, "share_of_its_oxygens_on_Hf": 0.54}}, "Si_O_Si_bridges": 42, "oxygens_on_one_Si": 13, "O_O_bonds": 0}, "structure_from_the_learned_potentials": {"cell_angstrom": [10.5, 10.5, 31.0], "elements": "Si O O Si Si Si Si O O Si Si O Si O O O O O O Si O O Si O O O O Si O Si O Si O O O O O O Si O O O Si O Si O Si Si O Si O Si Si O O Si O O O O O O O Si O Si O O O O O O O O O O Hf O O O O O O Hf Hf O Hf Hf Hf Hf O Hf O O Hf Hf Hf O O O O O O Hf Hf O O O O O O O Hf O O Hf O O O O O Hf O Hf O O O O O O O Hf O Hf O Hf Hf O O O Hf O Hf Hf Ba O Te O O O O Te Ba Ba Te Ba O O O Te O O O O", "tags": "11100111110010101000110110011010100010101011100001110010100110110111010111121121121111111211121121112122112111212211122121112212122112112111221111111111111111111111", "positions_angstrom": [[9.756, 0.888, 13.643], [3.942, 2.447, 13.159], [4.346, 7.416, 10.763], [3.596, 3.694, 6.712], [5.059, 10.08, 8.532], [10.296, 3.867, 13.116], [3.675, 6.019, 11.129], [9.405, 10.473, 12.311], [0.472, 4.446, 11.753], [4.453, 7.017, 13.694], [6.963, 6.134, 8.3], [6.933, 4.547, 8.59], [9.904, 9.614, 11.03], [4.485, 0.013, 5.322], [10.123, 2.295, 12.894], [4.47, 0.942, 7.836], [2.15, 0.594, 12.687], [0.477, 1.61, 7.979], [4.698, 9.013, 7.385], [1.615, 8.083, 7.171], [4.494, 4.683, 10.642], [10.269, 5.788, 9.467], [4.222, 6.594, 6.665], [3.832, 7.036, 15.195], [7.725, 3.628, 10.957], [10.227, 4.294, 7.322], [6.672, 10.283, 8.699], [4.713, 8.995, 11.388], [8.897, 4.637, 13.364], [5.058, 1.201, 6.319], [5.294, 1.892, 15.372], [3.952, 9.093, 5.921], [10.188, 0.138, 9.84], [4.401, 7.62, 5.385], [2.312, 8.982, 5.962], [0.42, 6.954, 7.099], [6.023, 6.442, 13.882], [8.428, 6.353, 7.597], [4.275, 3.271, 9.803], [5.656, 6.439, 7.408], [0.67, 8.661, 11.406], [4.059, 3.789, 8.26], [3.458, 1.352, 12.077], [3.325, 2.218, 10.654], [7.162, 3.238, 9.485], [4.502, 2.638, 5.868], [7.608, 0.792, 7.8], [0.862, 3.185, 7.796], [8.03, 2.126, 8.671], [7.388, 7.877, 10.801], [4.405, 8.452, 12.986], [0.92, 4.946, 10.262], [9.959, 5.845, 7.838], [2.048, 3.235, 6.696], [8.748, 8.651, 10.488], [10.395, 0.1, 8.233], [6.827, 7.211, 9.462], [1.39, 3.783, 9.223], [3.802, 5.15, 6.064], [4.342, 9.652, 9.876], [4.551, 0.156, 11.993], [8.996, 0.065, 7.371], [6.151, 3.622, 13.53], [1.95, 10.259, 14.121], [0.916, 9.347, 7.972], [4.875, 3.066, 14.384], [5.734, 2.528, 9.847], [6.384, 8.994, 11.407], [6.688, 1.162, 6.484], [2.168, 5.925, 10.559], [2.917, 7.122, 7.58], [7.631, 6.653, 11.79], [3.946, 10.295, 21.771], [1.52, 0.526, 21.204], [8.602, 1.385, 18.55], [6.802, 0.284, 25.678], [7.755, 5.627, 18.074], [9.497, 8.081, 13.706], [8.732, 6.061, 24.038], [1.615, 3.367, 20.977], [4.003, 5.25, 20.862], [9.996, 4.02, 23.297], [0.957, 8.163, 21.224], [10.168, 0.625, 19.477], [8.404, 8.498, 19.975], [6.913, 9.431, 19.041], [0.709, 7.641, 18.437], [5.221, 6.896, 21.096], [0.238, 2.434, 22.425], [5.33, 5.861, 24.547], [9.068, 7.548, 21.835], [5.726, 2.26, 22.562], [6.688, 6.709, 16.714], [3.643, 9.452, 24.506], [2.66, 9.011, 20.736], [10.365, 5.989, 22.648], [7.669, 7.639, 23.332], [3.967, 2.432, 21.54], [9.863, 9.305, 18.622], [2.051, 9.028, 18.843], [6.714, 4.862, 25.522], [3.61, 3.127, 18.759], [0.434, 7.562, 23.802], [5.562, 9.903, 24.487], [0.506, 4.29, 19.51], [4.056, 5.766, 17.701], [7.476, 2.727, 23.588], [3.597, 7.672, 22.16], [4.199, 0.387, 19.213], [6.313, 6.186, 19.471], [2.054, 2.524, 23.423], [6.199, 6.222, 22.755], [2.806, 0.596, 23.25], [6.128, 7.931, 24.658], [9.257, 10.037, 20.998], [7.225, 4.871, 12.456], [6.603, 1.365, 20.619], [6.448, 0.316, 22.87], [4.688, 4.148, 23.524], [6.688, 8.438, 21.475], [3.576, 6.592, 25.05], [3.041, 4.164, 22.415], [9.089, 6.944, 18.799], [5.693, 10.103, 20.523], [8.611, 9.318, 23.949], [9.955, 0.852, 23.393], [0.483, 0.382, 14.566], [8.967, 2.448, 25.627], [0.906, 4.072, 17.27], [1.903, 5.687, 23.015], [4.523, 1.338, 24.074], [2.904, 1.686, 19.975], [8.972, 5.41, 16.276], [8.244, 0.977, 24.508], [9.976, 5.154, 20.893], [10.27, 9.27, 22.672], [8.368, 4.104, 24.723], [1.407, 5.974, 19.19], [9.602, 2.345, 20.725], [6.294, 3.755, 20.849], [2.526, 7.72, 23.805], [1.521, 9.651, 23.554], [7.788, 2.81, 19.801], [4.995, 4.424, 19.265], [6.862, 1.089, 12.394], [2.974, 10.412, 15.306], [9.866, 3.776, 16.265], [3.68, 5.918, 12.773], [0.521, 4.093, 14.594], [1.694, 7.265, 16.752], [1.224, 1.681, 18.756], [7.335, 7.42, 15.082], [7.11, 0.695, 16.616], [2.734, 2.075, 16.49], [2.851, 5.674, 16.257], [4.198, 8.738, 17.269], [9.13, 4.092, 18.579], [4.016, 4.161, 15.203], [6.667, 3.788, 18.236], [0.553, 7.518, 12.979], [1.772, 8.647, 13.87], [4.467, 8.354, 19.91], [6.409, 8.994, 15.293], [8.418, 1.049, 14.47]]}, "structure_after_r2SCAN": {"cell_angstrom": [10.5, 10.5, 31.0], "elements": "Si O O Si Si Si Si O O Si Si O Si O O O O O O Si O O Si O O O O Si O Si O Si O O O O O O Si O O O Si O Si O Si Si O Si O Si Si O O Si O O O O O O O Si O Si O O O O O O O O O O Hf O O O O O O Hf Hf O Hf Hf Hf Hf O Hf O O Hf Hf Hf O O O O O O Hf Hf O O O O O O O Hf O O Hf O O O O O Hf O Hf O O O O O O O Hf O Hf O Hf Hf O O O Hf O Hf Hf Ba O Te O O O O Te Ba Ba Te Ba O O O Te O O O O", "tags": "11100111110010101000110110011010100010101011100001110010100110110111010111121121121111111211121121112122112111212211122121112212122112112111221111111111111111111111", "positions_angstrom": [[10.062, 1.064, 13.594], [3.889, 2.414, 13.197], [4.438, 7.402, 10.736], [3.596, 3.694, 6.712], [5.059, 10.08, 8.532], [10.443, 3.947, 13.074], [3.64, 6.067, 11.058], [9.54, 10.592, 12.345], [0.528, 4.654, 11.732], [4.41, 7.069, 13.515], [6.963, 6.134, 8.3], [6.933, 4.547, 8.59], [9.927, 9.682, 11.058], [4.485, 0.013, 5.322], [10.592, 2.378, 12.789], [4.47, 0.942, 7.836], [2.304, 0.433, 12.521], [0.477, 1.61, 7.979], [4.698, 9.013, 7.385], [1.615, 8.083, 7.171], [4.461, 4.715, 10.638], [10.251, 5.814, 9.448], [4.222, 6.594, 6.665], [3.991, 7.142, 15.082], [7.874, 3.749, 10.862], [10.227, 4.294, 7.322], [6.672, 10.283, 8.699], [4.762, 9.015, 11.342], [8.926, 4.462, 13.331], [5.058, 1.201, 6.319], [5.67, 1.901, 15.064], [3.952, 9.093, 5.921], [10.344, 0.144, 9.858], [4.401, 7.62, 5.385], [2.312, 8.982, 5.962], [0.42, 6.954, 7.099], [5.958, 6.502, 13.478], [8.428, 6.353, 7.597], [4.306, 3.302, 9.808], [5.656, 6.439, 7.408], [0.485, 8.551, 11.58], [4.059, 3.789, 8.26], [3.558, 1.351, 12.016], [3.356, 2.244, 10.631], [7.195, 3.255, 9.49], [4.502, 2.638, 5.868], [7.608, 0.792, 7.8], [0.862, 3.185, 7.796], [8.03, 2.126, 8.671], [7.512, 7.889, 10.832], [4.296, 8.556, 12.891], [0.946, 5.015, 10.206], [9.959, 5.845, 7.838], [2.048, 3.235, 6.696], [8.703, 8.875, 10.411], [10.395, 0.1, 8.233], [6.911, 7.078, 9.584], [1.39, 3.783, 9.223], [3.802, 5.15, 6.064], [4.316, 9.622, 9.846], [4.717, 0.232, 11.868], [8.996, 0.065, 7.371], [6.13, 3.684, 13.196], [2.164, 10.237, 14.02], [0.916, 9.347, 7.972], [5.011, 3.109, 14.235], [5.768, 2.583, 9.878], [6.417, 8.913, 11.434], [6.688, 1.162, 6.484], [2.193, 6.02, 10.353], [2.917, 7.122, 7.58], [8.065, 6.798, 11.88], [4.136, 10.67, 21.548], [1.695, 0.983, 20.964], [8.799, 1.832, 18.277], [6.975, 0.69, 25.407], [7.884, 6.098, 17.812], [9.593, 8.5, 14.184], [8.904, 6.466, 23.766], [1.787, 3.784, 20.703], [4.18, 5.639, 20.617], [10.169, 4.426, 23.025], [1.085, 8.666, 20.803], [10.327, 1.043, 19.242], [8.592, 8.906, 19.763], [7.097, 9.829, 18.823], [0.878, 8.036, 18.256], [5.383, 7.289, 20.843], [0.418, 2.833, 22.167], [5.502, 6.266, 24.276], [9.265, 7.971, 21.591], [5.895, 2.693, 22.306], [6.947, 7.281, 16.417], [3.815, 9.857, 24.234], [2.864, 9.449, 20.421], [10.526, 6.379, 22.412], [7.841, 8.044, 23.06], [4.143, 2.837, 21.265], [10.042, 9.727, 18.38], [2.312, 9.347, 18.499], [6.887, 5.267, 25.25], [3.786, 3.5, 18.433], [0.607, 7.967, 23.53], [5.735, 10.308, 24.216], [0.627, 4.736, 19.317], [4.231, 6.153, 17.562], [7.648, 3.132, 23.317], [3.72, 8.075, 21.857], [4.318, 0.741, 19.034], [6.454, 6.611, 19.2], [2.226, 2.929, 23.151], [6.364, 6.625, 22.488], [2.979, 1.001, 22.979], [6.3, 8.336, 24.386], [9.4, 10.478, 20.758], [7.344, 4.943, 12.355], [6.763, 1.782, 20.32], [6.62, 0.722, 22.599], [4.86, 4.553, 23.253], [6.868, 8.831, 21.237], [3.748, 6.997, 24.778], [3.21, 4.568, 22.158], [9.243, 7.364, 18.567], [5.882, 10.514, 20.34], [8.783, 9.723, 23.678], [10.127, 1.258, 23.122], [0.762, 0.466, 14.507], [9.139, 2.853, 25.356], [1.006, 4.389, 17.146], [2.075, 6.092, 22.744], [4.695, 1.743, 23.803], [3.066, 2.121, 19.686], [9.13, 5.78, 16.045], [8.417, 1.382, 24.237], [10.049, 5.582, 20.657], [10.441, 9.689, 22.414], [8.541, 4.509, 24.451], [1.577, 6.388, 19.038], [9.79, 2.798, 20.448], [6.486, 4.17, 20.622], [2.698, 8.125, 23.534], [1.693, 10.056, 23.282], [7.945, 3.246, 19.537], [5.142, 4.799, 19.015], [6.925, 0.881, 12.814], [3.245, 10.458, 15.14], [9.923, 4.097, 16.199], [3.439, 6.041, 12.695], [0.629, 4.298, 14.526], [1.803, 7.425, 16.559], [1.417, 1.96, 18.461], [7.513, 7.528, 14.61], [7.437, 0.701, 16.506], [2.727, 2.24, 16.181], [2.978, 5.899, 16.189], [4.474, 8.993, 17.052], [9.263, 4.552, 18.329], [4.242, 4.169, 15.156], [6.83, 4.244, 17.993], [0.409, 7.618, 13.26], [1.838, 8.623, 13.887], [4.682, 8.767, 19.665], [6.828, 9.221, 14.604], [8.82, 1.405, 14.501]]}, "run_times": ["melt and quench of 2 cells with the learned potential PET-MAD, 64 runs (164 atoms): 2,436 to 5,922 s each on 4 vCPUs (AMD EPYC, Intel Xeon).", "r²SCAN relaxation, 127 runs (164 atoms): 134 to 1,048 s each on 16 vCPUs (AMD EPYC, Intel Xeon).", "HSE06 single point, 4 runs (164 atoms): 400 to 877 s each on 16 vCPUs (AMD EPYC, Intel Xeon)."]}